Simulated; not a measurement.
{"formula": "MgMn2SnO6", "space_group": "R3", "property": "magnetic ground state among collinear orders", "method": {"name": "r²SCAN+U (U = 1.7 eV on Mn)", "program": "dft", "known_error": "On oxides and halides with a U in our tests, it told rightly whether a magnet has a net moment or is an antiferromagnet in 158 of 184, missed measured ordered moments by 0.3 μB on average, and gave an order to 10 of 11 that really have none. Its competing phases and elements may have used one too. Put on one zero, their energies agreed within 0.13 meV per atom in nine of ten, but about one magnetic run in fifty ended in another state."}, "notes": ["The moments are spins alone, and a site's is that within a sphere whose radius is about 0.4 of its atom's shortest bond.", "A label such as Mn1 counts that element's sites, in the structure's order.", "The values with spin–orbit coupling rest on a further run, with no atom moved and the spins started along c. All the others leave it out.", "In our tests on oxides, the gap in r²SCAN with a U missed measured ones by 0.5 eV on average, and was about as often too wide as too narrow."], "caution": "Some of these results are doubtful; see the notes after them.", "structure": {"cell": {"a": 5.167, "c": 14.057}, "sites": [["Mg", "3a", 0, 0, 0], ["Mn", "3a", 0, 0, 0.2036], ["Mn", "3a", 0, 0, 0.7166], ["Sn", "3a", 0, 0, 0.5102], ["O", "9b", 0.0053, 0.2922, 0.1134], ["O", "9b", 0.0338, 0.6954, 0.2724]], "relaxed_in": "r²SCAN+U (U = 1.7 eV on Mn)", "starting_structure": "a calculated one from the Alexandria database"}, "values": {"magnetic_order": "ferromagnetic", "kind_of_order_is_decided_in_this_method": true, "net_moment_μB_per_formula_unit": 8.0, "magnetisation_T": 0.86, "site_moments_μB": {"Mn1": 2.93, "Mn2": 4.05}, "with_spin_orbit": {"sizes_of_spin_moments_μB": {"Mn": {"from": 2.92, "to": 4.05}}, "net_spin_moment_μB_per_formula_unit": 8.0}, "without_it_on_the_same_k_points": {"sizes_of_spin_moments_μB": {"Mn": {"from": 2.93, "to": 4.05}}, "net_spin_moment_μB_per_formula_unit": 8.0}, "list_of_orders": [{"order": "parallel spins", "energy_meV_per_magnetic_atom": 0}, {"order": "spins opposed in 1/6 of the Mn1–Mn2 pairs at 3.68 Å and 1/6 at 3.91 Å", "energy_meV_per_magnetic_atom": 10.3}, {"order": "spins opposed in 1/3 of the Mn1–Mn2 pairs at 3.68 Å and 1/3 at 3.91 Å", "energy_meV_per_magnetic_atom": 23}, {"order": "spins opposed in all of the Mn1–Mn2 pairs at 3.68 Å and none at 3.91 Å", "energy_meV_per_magnetic_atom": 25}]}, "ground_state": {"method": "r²SCAN+U", "program": "dft", "energy_above_hull_meV_per_atom": 53}, "notes_on_the_results": {"notes": ["By their coarse meshes of k-points, the list's energies can be several meV off.", "This is the lowest state found from nine collinear starts. The list's distances and energies, per Mn, are from rougher runs with fewer k-points, on the structure relaxed from parallel spins. An order that turns over less often, as with two layers up and two down, lies closer to parallel spins, at +10.3 meV per Mn in the rougher runs, but isn't counted as the best other state. The list leaves out further states, from +27 up."]}}